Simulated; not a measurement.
{"compound": "Ga(C13H35N3Si3)Cl", "formula": "C13H35ClGaN3Si3", "g_per_mol": 422.9, "ligands_with_charges_guessed_from_their_bond_lengths": {"C13H35N3Si3": "C[Si](C)(C)[N-]CCN(CC[N-][Si](C)(C)C)[Si](C)(C)C, bound by 3 N in the start", "Cl": "[Cl-], bound by 1 Cl in the start"}, "crystal": "This packing is hypothetical. The start is the measured structure of Al(C13H35N3Si3)Cl (at 200 K, Norbert Emig et al., 1996, doi:10.1021/ja953700q; COD 4117153), with its Al replaced by Ga. A real crystal of the compound, if there is one, may pack or join in another way, which would probably make it less volatile. As it's used here, it's in P2_1/c and is made of molecules, with 4 C13H35ClGaN3Si3 in a primitive cell.", "method": "Plane-wave PAW DFT in VASP 6.6.1, at 520 eV, without spin–orbit coupling. rev-vdW-DF2 relaxed the crystal, with its cell and in its starting symmetry unless a mode at Γ proved clearly unstable, and the free molecule. r²SCAN-D4, r²SCAN+rVV10 and, in all but the dearest crystals, PBE0-D4 are single points on those structures. The compound is taken to stay this crystal and to evaporate whole: melting, other crystal forms, the loss of a ligand and decomposition weren't calculated, so a value doesn't show that it can be sublimed. Each molecule is in a cube that keeps it over 9 Å from its images, with a dipole correction. The crystal's k-mesh is 2×2×1 for its energies, in a primitive cell of 10.1×13.2×16.3 Å, and repeats over at least 10.5 Å for its relaxation. PBE0's exact exchange is cut off at 7 Å in both phases. No larger or smaller molecule was tried in the vapour. Its vibrations weren't calculated, so it has no vapour pressure, and the crystal's stability is untested.", "known_errors": ["In a check against measurements, rev-vdW-DF2 met our marks for enthalpies and temperatures, but missed our mark for changes between like compounds. They're mostly halides, carbonyls, cyclopentadienyls and β-diketonates, with no amide or alkoxide. Some vibrations, single points and gases' shapes were redone after its first scores.", "On 69 measured crystals the enthalpy's mean error was 13% in rev-vdW-DF2, 13% in r²SCAN-D4, 19% in r²SCAN+rVV10 and 11% in PBE0-D4, with biases of +8%, +3%, +17% and +3%. Part of that is the measurements', as two of one compound differ by 13% on average, in the 39 that have several. In rev-vdW-DF2 the change between 92 like pairs was off by 14 kJ/mol (81% of its mean size), with the right sign in 40 of the 53 changes of 10 kJ/mol or more.", "On 29, the kelvins at which a measured pressure is reached were off by 8%, 12%, 8% and 12%, in that order of methods, and the pressures by a mean 1.0, 1.6, 1.0 and 1.7 powers of ten. For the 16 metal-organics, hypothetical packings included, log10 of the calculated pressure over the measured one averaged +1.2, +1.9, +0.1 and +2.4, and 9 M(acac)3's entropies of sublimation were 12 to 20% too high, which r²SCAN+rVV10's high enthalpies offset.", "Hypothetical packings were off by 24% in 25 enthalpies and 15% in 6 temperatures, in rev-vdW-DF2. The worst temperature, ZrBr4's, was off by -44%.", "A second DFT program, our DFT code, repeated 44 early crystals' static energies on the same structures. It differed by a mean 1.5% in r²SCAN+rVV10, but was always lower in rev-vdW-DF2: by 4 to 7% for compounds with carbon, and by up to 18% for halides.", "In small crystals, 680 eV (six tested) or finer grids (five) moved the static energies by 0.6% at most. Another 3 Å on the least vacuum and the mesh's least repeat (eleven) moved them by up to 0.3%, or 2% in SbI3. A larger cell for the vibrations moved six crystals' entropies by up to 1.6%, and their lowest optical modes by up to 7%, but in 39 whose first cell had forces of over 0.04 eV/Å it moved the entropy by up to 6%, and in 17 of those a low mode by 10 to 58%. ", "For a random 30 early molecules of over 35 atoms, a longer search of the gas's shapes, from another seed, gained at most 0.6 kJ/mol (0.3% of the static energy). "], "spin": {"net_unpaired_electrons": "0", "about": "No other spin of the crystal's own molecule was calculated."}, "sublimation": [{"change": "Ga(C13H35N3Si3)Cl, crystal → Ga(C13H35N3Si3)Cl, gas", "static_energy_kJ_per_mol": {"rev-vdW-DF2": 133.8, "r²SCAN-D4": 121.0, "r²SCAN+rVV10": 133.2, "PBE0-D4": 121.0, "range": "12.8 kJ/mol, 10% of their mean size"}, "enthalpy_at_298_K_kJ_per_mol_guessed_as_2RT_less": {"rev-vdW-DF2": 128.9, "r²SCAN-D4": 116.0, "r²SCAN+rVV10": 128.2, "PBE0-D4": 116.1, "range": "12.9 kJ/mol, 11% of their mean size"}}], "parts_of_the_first_static_energy_kJ_per_mol": {"parting_the_rigid_molecules_in_rev-vdW-DF2": 142.4, "their_relaxing_in_the_gas_in_rev-vdW-DF2": -8.6, "the_D4_term_of_r²SCAN-D4": 81.5, "the_D4_term_of_PBE0-D4": 129.0}, "in_rev-vdW-DF2": {"mean_bonds_Å": {"relaxed_crystal": {"Ga–Cl": 2.228, "Ga–N": 1.953}, "gas": {"Ga–Cl": 2.209, "Ga–N": 1.964}}, "crystal": {"density_g_per_cm3": 1.285, "short_contacts_between_molecules_Å": {"Cl···H": 2.71, "H···H": 2.15, "Si···H": 3.17}, "space_group": "P2_1/c", "hall_symbol": "-P 2ybc", "cell_Å_and_degrees": [16.291, 10.148, 13.226, 90.0, 91.609, 90.0], "fractional_sites": "Ga 0.7389 0.1192 0.7715; Cl 0.6543 0.0031 0.6706; Si 0.9029 0.1449 0.6406; Si 0.7732 0.8893 0.9392; Si 0.5867 0.3435 0.8130; N 0.8203 0.2120 0.7030; N 0.7521 0.0499 0.9021; N 0.6949 0.2976 0.8311; C 0.8333 0.3354 0.7590; C 0.7121 0.1366 0.9744; C 0.7499 0.3966 0.7825; C 0.7191 0.2801 0.9412; C 0.9440 0.2682 0.5481; C 0.9898 0.0993 0.7315; C 0.8684 0.9899 0.5740; C 0.8142 0.7958 0.8287; C 0.8511 0.8886 0.0471; C 0.6781 0.8066 0.9865; C 0.5622 0.3494 0.6740; C 0.5740 0.5104 0.8709; C 0.5216 0.2158 0.8735; H 0.8675 0.4075 0.7138; H 0.8700 0.3217 0.8306; H 0.7424 0.1313 0.0503; H 0.6468 0.1102 0.9839; H 0.7574 0.4839 0.8319; H 0.7199 0.4284 0.7109; H 0.7838 0.3098 0.9503; H 0.6828 0.3455 0.9896; H 0.9899 0.2216 0.4998; H 0.9753 0.3505 0.5878; H 0.8957 0.3114 0.4981; H 0.9696 0.0256 0.7870; H 0.0421 0.0573 0.6912; H 0.0130 0.1853 0.7746; H 0.9179 0.9535 0.5259; H 0.8550 0.9117 0.6290; H 0.8127 0.0033 0.5260; H 0.8306 0.6946 0.8524; H 0.8706 0.8414 0.8004; H 0.7689 0.7892 0.7654; H 0.8671 0.7869 0.0688; H 0.8265 0.9364 0.1148; H 0.9080 0.9401 0.0277; H 0.6908 0.7062 0.0149; H 0.6294 0.8003 0.9271; H 0.6530 0.8629 0.0500; H 0.5890 0.4353 0.6364; H 0.4948 0.3569 0.6639; H 0.5822 0.2590 0.6355; H 0.5094 0.5412 0.8604; H 0.6125 0.5846 0.8340; H 0.5890 0.5122 0.9527; H 0.4571 0.2367 0.8513; H 0.5259 0.2175 0.9567; H 0.5366 0.1158 0.8471"}, "gas": {"Ga(C13H35N3Si3)Cl": {"search": "The learned potential OrbMol-v2 relaxed 32 shaken starts, with any groups turned, and no other isomer tried. DFT relaxed the shape that it has in the crystal's start, and the potential's lowest. The second ended lower, by 0.9 kJ/mol.", "ligand_atoms_at_bonding_distance": "Ga has 1 Cl and 3 N", "dipole_D": 5.35, "structure_Å": "Ga 0.262 -0.110 -0.086; Cl 1.527 -0.933 1.528; Si -0.954 -3.024 -0.851; Si 2.535 1.385 -1.719; Si -1.549 1.382 2.351; N -0.928 -1.289 -0.913; N 0.969 1.380 -0.975; N -1.385 1.112 0.556; C -2.118 -0.499 -1.217; C 0.351 2.604 -0.482; C -2.544 0.330 0.007; C -1.143 2.367 -0.238; C -1.727 -3.667 0.747; C -1.971 -3.679 -2.298; C 0.806 -3.659 -0.984; C 3.873 1.989 -0.536; C 2.895 -0.385 -2.235; C 2.520 2.514 -3.229; C -3.099 2.403 2.641; C -0.036 2.295 2.961; C -1.710 -0.282 3.189; H -2.974 -1.135 -1.507; H -1.935 0.182 -2.075; H 0.430 3.421 -1.227; H 0.827 2.985 0.447; H -3.375 1.017 -0.237; H -2.886 -0.366 0.788; H -1.635 2.238 -1.215; H -1.607 3.238 0.260; H -1.780 -4.769 0.761; H -2.755 -3.286 0.876; H -1.137 -3.346 1.620; H -1.924 -4.780 -2.324; H -3.036 -3.403 -2.231; H -1.584 -3.302 -3.258; H 0.818 -4.761 -0.944; H 1.271 -3.350 -1.934; H 1.434 -3.287 -0.159; H 3.930 1.333 0.348; H 3.664 3.013 -0.182; H 4.866 2.005 -1.016; H 3.849 -0.444 -2.783; H 2.103 -0.778 -2.894; H 2.977 -1.054 -1.362; H 1.766 2.183 -3.961; H 3.503 2.513 -3.728; H 2.294 3.558 -2.959; H -3.054 3.395 2.166; H -3.232 2.566 3.723; H -4.002 1.891 2.273; H -0.092 2.368 4.060; H 0.031 3.320 2.567; H 0.891 1.757 2.710; H -1.634 -0.128 4.279; H -0.900 -0.965 2.894; H -2.676 -0.773 2.995"}}}, "run_times": ["r²SCAN single point on a molecule, to choose its spin, in VASP (56 atoms): 93 s on 16 vCPUs (Intel Xeon).", "rev-vdW-DF2 relaxation of a crystal and its cell in VASP (224 atoms): 1,707 s on 32 vCPUs (AMD EPYC).", "single points on a crystal, up to r²SCAN+rVV10, in VASP (224 atoms): 547 s on 32 vCPUs (Intel Xeon).", "single points on a crystal, up to PBE0, in VASP (224 atoms): 3,876 s on 32 vCPUs (AMD EPYC).", "rev-vdW-DF2 single point on a molecule in its crystal's shape, in VASP (56 atoms): 229 s on 16 vCPUs (AMD EPYC).", "a search of a molecule's shapes, with the learned potential OrbMol-v2 (56 atoms): 243 s on 8 vCPUs (AMD EPYC).", "rev-vdW-DF2 relaxation of a molecule in VASP, 2 runs (56 atoms): 657 to 1,415 s each on 16 vCPUs (AMD EPYC).", "single points on a molecule, up to r²SCAN+rVV10, in VASP (56 atoms): 773 s on 16 vCPUs (AMD EPYC).", "single points on a molecule, up to PBE0, in VASP (56 atoms): 701 s on 16 vCPUs (AMD EPYC)."]}